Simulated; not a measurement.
{"series": "Pb adatoms on metals' bcc (110) faces", "what_changes": "the substrate's metal", "about": "These values are gathered from the members' own records, and the series may have further members that aren't given here. A pair of members is compared in the methods that have both. The methods disagree on it if two put it in opposite orders, each by more than any stated margin, and it's otherwise too close to tell if one is within that margin. Signs are counted likewise. A percentage is null where the mean size is within the margin. Agreement between methods doesn't show that they're right.", "quantities": [{"quantity": "barrier for hopping, in the easiest direction, in eV", "methods_and_checks": ["Plane-wave PAW in the DFT code. Sites and paths were searched on a learned potential that was corrected to each member's first method, and were converged in every semilocal one, while any hybrid's values are single points. A barrier for hopping is the highest saddle on the lowest route that was found from the adatom's lowest site to a copy of it, less that site's energy. On flat faces, mostly of metals, r²SCAN+rVV10's barriers have a median error of 26% against 87 measurements, which misses our mark of 20%."], "members": [{"member": "V(110)", "note": "Its own record lists a doubt.", "PBEsol": 0.043, "r²SCAN+rVV10": 0.051, "RPBE": 0.033}, {"member": "Fe(110)", "RPBE": 0.073, "r²SCAN+rVV10": 0.093}, {"member": "Nb(110)", "r²SCAN+rVV10": 0.171, "PBEsol": 0.192, "RPBE": 0.148}, {"member": "Mo(110)", "r²SCAN+rVV10": 0.312, "PBEsol": 0.303, "RPBE": 0.255}, {"member": "Ta(110)", "r²SCAN+rVV10": 0.126, "PBEsol": 0.151, "RPBE": 0.109}, {"member": "W(110)", "r²SCAN+rVV10": 0.329, "PBEsol": 0.327, "RPBE": 0.268}], "agreement": {"margin": 0.02, "RPBE against r²SCAN+rVV10": {"on_each_member's_sign": {"agree": 6, "disagree": 0}, "on_each_pair's_order": {"agree": 14, "disagree": 0, "too_close_to_tell": 1}, "mean_difference": -0.0327, "mean_absolute_difference_as_percent_of_the_mean_size": 18.1, "mean_absolute_difference_in_changes_between_members_as_percent_of_their_mean_size": 16.3}, "PBEsol against r²SCAN+rVV10": {"on_each_member's_sign": {"agree": 5, "disagree": 0}, "on_each_pair's_order": {"agree": 9, "disagree": 0, "too_close_to_tell": 1}, "mean_difference": 0.0054, "mean_absolute_difference_as_percent_of_the_mean_size": 6.6, "mean_absolute_difference_in_changes_between_members_as_percent_of_their_mean_size": 13.1}}}, {"quantity": "adsorption energy, in eV", "methods_and_checks": ["Plane-wave PAW in the DFT code. Sites and paths were searched on a learned potential that was corrected to each member's first method, and were converged in every semilocal one, while any hybrid's values are single points. An adsorption energy is from the clean slab and the free atom, and is negative where the atom binds. Against 26 measured adsorption energies of metal atoms, nearly all on metals, r²SCAN+rVV10's median error is 26% (0.53 eV; always guessing the measured median gives 15%), and it binds too strongly in 21. That misses our mark of 10%."], "members": [{"member": "V(110)", "note": "Its own record lists a doubt.", "PBEsol": -4.126, "r²SCAN+rVV10": -3.953, "RPBE": -3.407}, {"member": "Fe(110)", "RPBE": -3.474, "r²SCAN+rVV10": -4.135}, {"member": "Nb(110)", "r²SCAN+rVV10": -3.825, "PBEsol": -3.956, "RPBE": -3.193}, {"member": "Mo(110)", "r²SCAN+rVV10": -4.185, "PBEsol": -4.321, "RPBE": -3.487}, {"member": "Ta(110)", "r²SCAN+rVV10": -4.023, "PBEsol": -4.103, "RPBE": -3.366}, {"member": "W(110)", "r²SCAN+rVV10": -4.303, "PBEsol": -4.403, "RPBE": -3.591}], "agreement": {"margin": 0.02, "all methods": {"on_each_member's_sign": {"agree": 6, "disagree": 0}, "on_each_pair's_order": {"agree": 13, "disagree": 1, "too_close_to_tell": 1}}, "RPBE against r²SCAN+rVV10": {"on_each_member's_sign": {"agree": 6, "disagree": 0}, "on_each_pair's_order": {"agree": 13, "disagree": 1, "too_close_to_tell": 1}, "mean_difference": 0.651, "mean_absolute_difference_as_percent_of_the_mean_size": 16.0, "mean_absolute_difference_in_changes_between_members_as_percent_of_their_mean_size": 32.3}, "PBEsol against r²SCAN+rVV10": {"on_each_member's_sign": {"agree": 5, "disagree": 0}, "on_each_pair's_order": {"agree": 9, "disagree": 1}, "mean_difference": -0.124, "mean_absolute_difference_as_percent_of_the_mean_size": 3.1, "mean_absolute_difference_in_changes_between_members_as_percent_of_their_mean_size": 18.7}}}]}